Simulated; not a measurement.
{"formula": "Sc5Zn2Te", "space_group": "I4/mcm", "property": "relaxed structure and formation energy", "method": {"name": "r²SCAN", "program": "dft", "known_error": "On alloys and other crystals with few anions or none in our tests, it missed measured formation enthalpies by 0.05 eV per atom and volumes by 1.5% on average. Its competing phases and elements may have used any of our builds. Put on one zero, their energies agreed within 0.13 meV per atom in nine of ten, but about one magnetic run in fifty ended in another state."}, "notes": ["A learned potential took the relaxation's first steps, and DFT finished it. No distortion of lower symmetry was looked for, except any that an order of spins or orbitals brings, so the crystal may be unstable against one.", "The values with spin–orbit coupling rest on a further run, with no atom moved and the spins started along c. All the others leave it out.", "The hull is built from a list of measured and predicted phases of these elements, in the same method. Most of those were relaxed by a learned potential and then loosely by DFT, which in a few left the potential's cell as it was.", "In our tests the cohesive energies of 22 transition metals missed by 0.4 eV per atom on average, and a compound carries its elements' errors in proportion.", "The states at the Fermi level are averaged over about 0.1 eV.", "A label such as Sc1 counts that element's sites, in the structure's order.", "The formation energy is relative to hcp Sc (ferromagnetic in r²SCAN, unlike the real metal; the moments lower that metal by about 40 meV per Sc atom), hcp Zn and trigonal Te.", "Our list of phases has no other structure of this formula, so none was compared."], "caution": "Some of these results are doubtful; see the notes after them.", "structure": {"cell": {"a": 7.576, "c": 11.838}, "sites": [["Sc", "4c", 0, 0, 0], ["Sc", "16l", 0.1542, 0.6542, 0.1431], ["Zn", "8h", 0.3608, 0.8608, 0], ["Te", "4a", 0, 0, 0.25]], "relaxed_in": "r²SCAN", "before_relaxation": {"source": "a calculated one from the Alexandria database", "space_group": "I4/mcm", "cell": {"a": 7.569, "c": 11.938}, "sites": [["Sc", "4c", 0, 0, 0], ["Sc", "16l", 0.1539, 0.6539, 0.1451], ["Zn", "8h", 0.3605, 0.8605, 0], ["Te", "4a", 0, 0, 0.25]]}}, "values": {"formation_energy_eV_per_atom": -0.536, "energy_above_hull_meV_per_atom": 23, "cohesive_energy_eV_per_atom": 3.71, "band_gap_eV": 0.0, "states_at_fermi_level_per_eV_per_atom": 0.59, "unenhanced_sommerfeld_coefficient_mJ_per_K2_per_mol_of_atoms": 1.4, "density_g_per_cm3": 4.72, "volume_Å3_per_atom": 21.24, "magnetic_order": "ferromagnetic", "kind_of_order_is_decided_in_this_method": true, "net_moment_μB_per_formula_unit": 1.46, "formation_energy_with_spin_orbit_eV_per_atom": -0.534, "band_gap_with_spin_orbit_eV": 0.0, "states_at_fermi_level_with_spin_orbit_per_eV_per_atom": 0.59, "dimensions_of_bonding": 3, "is_polar": false, "nearest_neighbours_Å": {"Sc–Zn": 2.79, "Sc–Te": 2.96}, "neighbours": {"Sc1": "4 Zn at 2.93 Å, 2 Te at 2.96 Å and 8 Sc at 3.33 Å", "Sc2": "3 Zn (1 at 2.79 and 2 at 2.80 Å), 2 Te at 3.14 Å and 7 Sc at 3.26 to 3.44 Å", "Zn": "8 Sc (2 at 2.79, 4 at 2.80 and 2 at 2.93 Å) and 1 Zn at 2.98 Å", "Te": "10 Sc (2 at 2.96 and 8 at 3.14 Å)"}, "lowest_mixture_of_other_formulas": [{"formula": "Sc2Zn", "space_group": "Pnma", "share_of_atoms": 0.375, "formation_energy_eV_per_atom": -0.295, "structure_is_from": "OQMD"}, {"formula": "Sc2Te", "space_group": "Pnma", "share_of_atoms": 0.375, "formation_energy_eV_per_atom": -0.924, "structure_is_from": "the Materials Project"}, {"formula": "ScZn", "space_group": "Pm-3m", "share_of_atoms": 0.25, "formation_energy_eV_per_atom": -0.407, "structure_is_from": "the Materials Project"}], "energy_above_that_mixture_meV_per_atom": 23}, "notes_on_the_results": {"notes": ["DFT often gives a metal weak moments that the real one lacks, so this one's may not be real."]}, "run_times": {"relaxation_and_ground_state": ["The learned potential PET-MAD, first guess at the structure, which DFT may not use (16 atoms): 14 s on 4 vCPUs (Intel Xeon).", "r²SCAN single point, 4 runs (16 atoms): from 13 s (128 k-points, light settings) to 32 s (128 k-points, spin-polarised, light settings) on 4 vCPUs (AMD EPYC), summing to 90 s.", "r²SCAN single point, 16 runs (spin-polarised): from 17 s (32 atoms, 64 k-points, light settings) to 56 s (16 atoms, 128 k-points, light settings) on 16 vCPUs (AMD EPYC), summing to 8.7 min.", "r²SCAN relaxation (16 atoms, 5×5×5 k-mesh, spin-polarised, 5 steps): 28 s on 16 vCPUs (AMD EPYC).", "r²SCAN single point with band energies (16 atoms, 300 k-points, bands at 70 k-points, spin-polarised): 36 s on 16 vCPUs (AMD EPYC).", "r²SCAN single point with density of states (16 atoms, 75 k-points, 600-point k-mesh for the density of states, spin-polarised): 19 s on 16 vCPUs (AMD EPYC).", "r²SCAN+SOC single point with density of states (16 atoms, 75 k-points, 600-point k-mesh for the density of states): 58 s on 16 vCPUs (AMD EPYC).", "Together these used 3.0 vCPU-hours."]}}